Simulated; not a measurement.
{"subject": "Segregation of P in place of Ni to the Σ3 (111)[1-10] symmetric tilt boundary of NiSi2 (fluorite)", "series": ["Guests in place of Ni at the Σ3 (111)[1-10] symmetric tilt boundary of NiSi2 (fluorite), in which the guest changes", "P in place of Ni at the grain boundaries of NiSi2 (fluorite), in which the boundary changes"], "method": "Plane-wave PAW r²SCAN, at a cutoff of 480 eV, with no spin–orbit coupling, zero-point energy or entropy. The periodic cell has 210 sites and one guest for every 0.88 nm² of the boundary, 10.1 Å from its images. Its size is fixed, and its second boundary, whose atoms are held, is 16.4 Å away. The learned potential PET-MAD proposed forms at the boundary from 18 starts. r²SCAN relaxed 1 of those forms, mostly the likeliest to be lowest. The perfect crystal, in a cell of 96 sites, was searched likewise. Throughout, the perfect crystal included, the guest replaces one Ni atom. It may prefer another sort of site, which isn't compared here. A guest beside a vacancy wasn't tried, and a large one may lie lower there. Relaxations ran to 0.015 eV/Å, looser than the program's default, on 4 k-points with a Gaussian smearing of 0.25 eV. Each energy is a single point on 21 k-points, at a smearing of 0.15 eV, with a search for lower electronic states, extrapolated to no smearing. In those the program solves a few k-points and interpolates to the rest, which isn't its default, and the search's trials take a coarser mesh. The other cells' meshes are about as dense. The other methods are such single points on r²SCAN's lowest structures, scaled to their own volume of NiSi2: PBEsol (360 eV, lengths × 1.0007) and RPBE (360 eV, lengths × 1.0174). Neighbours are an element's atoms up to 1.25 times as far as its nearest. A segregation energy is a form's energy less that of the guest's lowest form in the perfect crystal, so a negative one means that the boundary binds it. Whether the guest would dissolve or precipitate isn't tested.", "known_errors": "In our tests on 6 cases in conducting compounds, twice the area moved the lowest segregation energy by 0.03 eV on average (3% of the mean size, and at most 0.05 eV), and the change in the work of separation by 0.02 eV on average (2% of the mean size, and at most 0.03 eV). Harder searches on other potentials found a form over 0.05 eV lower, in the bulk or at the boundary, in 1 of 20 random cases, and on the faces in 1 of 20. The wider cells were of NiAl, RuAl and TiN, the searches were in those, ZrN and TaN, and neither had a silicide or an antisite. ", "lab_check": "Too few measurements could be compared to pass or fail our segregation energies in conducting compounds. Against the only one, a loosely measured free energy in NiAl, r²SCAN bound the guest too strongly, by 438% of the measured size.", "clean_boundary": {"method": "r²SCAN", "crystal": "fluorite", "sigma": 3, "disorientation_deg": 60.0, "energy_J_m2": 0.639, "excess_volume_A": 0.82, "work_of_separation_J_m2": 1.59, "roomiest_hole_radius_A": 2.51, "roomiest_hole_radius_in_the_bulk_A": 2.33, "repeat_in_coincidence_cells": 1, "found_by": "A search of 7,980 trials on interatomic potentials, ranked by the learned PET-MAD, varied the grains' slide, the boundary's number of atoms and its repeat, at the crystal's composition. r²SCAN relaxed the lowest candidates, and this is the lowest of those that ended soundly, or the simplest that ties with it."}, "in_the_perfect_crystal": [{"form": "in place of Ni", "r²SCAN": {"site_without_the_guest": {"neighbours": "8 Si at a mean 2.33 Å", "Voronoi_volume_A3": 11.0}, "guest_to_neighbours_A": {"Si": [2.44, 2.44, 2.44, 2.44, 2.44, 2.44, 2.44, 2.44]}, "guest_Voronoi_volume_A3": 12.5, "largest_move_of_the_host_A": 0.11, "guest_Bader_charge_e": -1.25}}], "at_the_boundary": [{"form": "off its site, 0.4 Å from the plane, with one Ni site left empty 1.7 Å away", "such_places_per_nm2": 15.92, "r²SCAN": {"site_without_the_guest": {"neighbours": "7 Si at a mean 2.31 Å", "Voronoi_volume_A3": 12.6}, "guest_off_that_site_A": 1.66, "guest_to_neighbours_A": {"Ni": [2.29], "Si": [2.38, 2.38, 2.38, 2.87, 2.87, 2.87]}, "guest_Voronoi_volume_A3": 16.9, "largest_move_of_the_host_A": 0.28, "guest_Bader_charge_e": -1.0, "segregation_energy_eV": -1.87}}], "lowest_form": {"segregation_energy_eV": {"r²SCAN": -1.87, "PBEsol": -1.78, "RPBE": -1.6}, "agreement": "The methods agree on the sign. In r²SCAN, PBEsol and RPBE the boundary binds the guest. They span 0.27 eV, or 14% of the largest."}, "structure": {"about": "The lowest form at the boundary, relaxed in r²SCAN, in Å, from the guest outwards. The boundary is normal to z.", "cell": [[9.521, -3.298, 0.0], [7.617, 6.597, 0.0], [0.0, 0.0, 32.734]], "atoms": "P 0.00 0.00 0.00; Ni 0.00 0.00 2.29; Si -1.96 -1.14 -0.72; Si 1.97 -1.13 -0.71; Si -0.01 2.27 -0.71; Si -2.01 -1.17 1.68; Si 0.00 2.33 1.68; Si 2.02 -1.16 1.68; Si 1.88 1.09 -2.32; Si 0.00 -2.18 -2.31; Si -1.89 1.09 -2.32; Si 0.00 0.00 -3.61; Si 1.90 1.10 3.10; Si -1.90 1.09 3.10; Si 0.00 -2.20 3.10; Ni 1.84 3.26 -1.67; Ni 1.90 -3.23 -1.67; Ni -3.75 -0.03 -1.67; Ni 3.76 0.02 -1.66; Ni -1.90 3.25 -1.66; Ni -1.87 -3.27 -1.66; Si 3.82 2.23 -0.78; Si 0.02 -4.43 -0.78; Si -3.85 2.19 -0.78; Ni -1.91 3.29 2.52; Ni 3.81 0.01 2.52; Ni -1.90 -3.31 2.52; Ni -3.81 0.00 2.52; Ni 1.90 3.30 2.53; Ni 1.91 -3.30 2.53; Si 0.00 0.00 4.63; Si -3.83 2.20 1.63; Si 3.82 2.21 1.63; Si 0.01 -4.42 1.63; Si -0.02 4.45 -2.28; Si 3.86 -2.21 -2.28; Si -3.85 -2.25 -2.28; Ni 0.00 -2.16 -4.70; Ni -1.87 1.08 -4.70; Ni 1.87 1.08 -4.70; Si 0.00 4.42 3.14; Si -3.82 -2.22 3.14; Si 3.83 -2.21 3.14; Si 3.80 0.00 -3.90; Si -1.90 -3.29 -3.90; Si -1.90 3.29 -3.90; Si 1.89 3.29 -3.92; Si 1.91 -3.28 -3.92; Si -3.80 -0.01 -3.92; Si -5.71 -1.10 -0.79; Si 1.92 -1.10 -5.45; Si -1.92 -1.11 -5.45; Si 0.00 2.21 -5.45; Ni 0.00 -2.17 5.51; Ni -1.88 1.08 5.51; Ni 1.88 1.08 5.51; Si -5.71 -1.10 1.62; Si -1.90 -3.30 4.75; Si -3.80 -0.01 4.76; Si -1.90 3.30 4.76; Si 1.91 -3.29 4.76; Si 3.81 0.00 4.75; Si 1.90 3.30 4.76; Si 5.71 1.10 -2.22; Ni 3.83 -2.20 -4.70; Ni -0.01 4.42 -4.70; Ni -3.82 -2.22 -4.70; Si 5.71 1.10 3.10; Si -1.90 -1.10 6.27; Si 1.91 -1.10 6.27; Si 0.00 2.20 6.27; Si -0.01 -4.38 -5.41; Si -3.79 2.20 -5.41; Si 3.80 2.18 -5.41; Ni -3.81 -2.20 5.55; Ni 3.82 -2.20 5.55; Ni 0.00 4.40 5.55; Si 0.01 -2.17 -7.00; Si -1.88 1.09 -7.00; Si 1.88 1.10 -7.00; Ni 5.71 1.10 -4.67; Si 0.00 -4.38 6.26; Si -3.79 2.20 6.26; Si 3.80 2.19 6.26; Si -5.71 -1.10 -5.43; Ni 5.71 1.10 5.54; Ni -1.91 -1.10 -7.79; Ni 1.91 -1.10 -7.79; Ni 0.00 2.21 -7.80; Si 0.00 -2.18 7.83; Si -1.89 1.09 7.83; Si 1.89 1.10 7.83; Si -3.81 -2.20 -7.01; Si 3.81 -2.19 -7.01; Si 0.00 4.40 -7.01; Si 0.00 0.00 -8.55; Si -5.71 -1.10 6.28; Ni -1.90 -1.10 8.62; Ni 1.91 -1.10 8.62; Ni 0.00 2.20 8.62; Ni 0.00 -4.38 -7.75; Ni -3.79 2.20 -7.75; Ni 3.80 2.19 -7.75; Si -3.81 -2.20 7.86; Si 3.81 -2.19 7.86; Si 0.00 4.40 7.86; Si 5.71 1.10 -6.99; Si 1.90 -3.30 -8.54; Si -3.81 0.01 -8.54; Si 3.82 0.00 -8.54; Si -1.91 -3.30 -8.54; Si 1.91 3.30 -8.54; Si -1.91 3.31 -8.54; Si 0.00 0.00 9.38; Ni 0.00 -4.38 8.60; Ni -3.79 2.20 8.60; Ni 3.80 2.19 8.60; Ni -5.71 -1.10 -7.77; Si 5.71 1.10 7.85; Si -1.91 -3.30 9.37; Si 3.81 0.00 9.37; Si -1.90 3.31 9.37; Si 1.90 -3.29 9.38; Si -3.81 0.00 9.38; Si 1.90 3.30 9.38; Si -1.91 -1.09 -10.13; Si 1.91 -1.09 -10.13; Si 0.00 2.21 -10.13; Ni -5.71 -1.10 8.62; Ni 0.00 0.01 -10.85; Si 0.00 -4.39 -10.11; Si -3.80 2.21 -10.11; Si 3.81 2.20 -10.11; Si 1.90 -1.09 10.96; Si -1.91 -1.09 10.96; Si 0.00 2.21 10.96; Ni -1.91 -3.29 -10.84; Ni 3.82 0.01 -10.84; Ni 1.90 -3.29 -10.84; Ni -3.81 0.01 -10.84; Ni -1.91 3.31 -10.84; Ni 1.91 3.31 -10.84; Si -5.71 -1.09 -10.12; Ni 0.00 0.01 11.68; Si 0.00 -4.39 10.96; Si 3.80 2.20 10.96; Si -3.81 2.20 10.96; Si 0.00 -2.19 -11.64; Si -1.90 1.11 -11.64; Si 1.91 1.11 -11.64; Ni -1.91 -3.29 11.68; Ni 3.81 0.00 11.68; Ni -1.91 3.31 11.68; Ni 1.90 -3.29 11.69; Ni -3.81 0.01 11.69; Ni 1.90 3.30 11.69; Si -5.71 -1.09 10.97; Si 3.81 -2.19 -11.64; Si -3.81 -2.19 -11.64; Si 0.00 4.40 -11.64; Si 0.00 -2.19 12.48; Si 1.91 1.10 12.48; Si -1.91 1.11 12.48; Si 5.71 1.11 -11.65; Si 3.81 -2.19 12.48; Si -3.81 -2.19 12.48; Si 0.00 4.40 12.48; Si 0.00 0.02 -13.30; Si 5.71 1.11 12.48; Si -1.90 -3.28 -13.29; Si 1.91 -3.28 -13.30; Si -3.81 0.02 -13.29; Si 3.81 0.02 -13.29; Si 1.91 3.31 -13.29; Si -1.90 3.32 -13.29; Ni 0.00 -2.18 -13.87; Ni 1.91 1.11 -13.87; Ni -1.90 1.12 -13.87; Si 0.00 0.02 14.14; Ni 3.81 -2.18 -13.87; Ni -3.81 -2.18 -13.87; Ni 0.00 4.41 -13.87; Si -1.90 -3.28 14.13; Si 3.81 0.02 14.13; Si 1.90 -3.28 14.14; Si -3.81 0.02 14.14; Si -1.90 3.32 14.13; Si 1.90 3.31 14.14; Ni 0.00 -2.18 14.71; Ni 1.91 1.11 14.71; Ni -1.90 1.12 14.71; Si -1.90 -1.08 -14.75; Si 1.91 -1.08 -14.75; Si 0.00 2.21 -14.75; Ni 5.71 1.12 -13.88; Ni -3.81 -2.18 14.71; Ni 3.81 -2.18 14.71; Ni 0.00 4.41 14.71; Si 0.00 -4.38 -14.75; Si -3.81 2.21 -14.75; Si 3.81 2.21 -14.75; Si -1.90 -1.08 15.59; Si 1.91 -1.08 15.59; Si 0.00 2.21 15.59; Ni 5.71 1.12 14.71; Si -5.71 -1.09 -14.75; Si 0.00 -4.38 15.59; Si -3.81 2.21 15.59; Si 3.81 2.21 15.59; Si -5.71 -1.09 15.59"}, "run_times": ["relaxations with the learned potential PET-MAD, which propose the guest's sites, 2 runs (96 to 210 atoms): 67 to 293 s each on 16 vCPUs (AMD EPYC, Intel Xeon).", "r²SCAN relaxation, 2 runs (96 atoms): 52 to 56 s each on 8 vCPUs (AMD EPYC).", "r²SCAN single point, with a search for lower electronic states, in the DFT code, 2 runs (96 atoms): 416 to 523 s each on 8 vCPUs (AMD EPYC).", "PBEsol stresses of the perfect crystal, for its lattice, in the DFT code (3 atoms): 6 s on 16 vCPUs (AMD EPYC).", "PBEsol single point, with a search for lower electronic states, in the DFT code, 2 runs (96 atoms): 155 to 164 s each on 8 vCPUs (AMD EPYC).", "RPBE stresses of the perfect crystal, for its lattice, in the DFT code (3 atoms): 6 s on 16 vCPUs (AMD EPYC).", "RPBE single point, with a search for lower electronic states, in the DFT code, 2 runs (96 atoms): 210 to 314 s each on 8 vCPUs (AMD EPYC).", "r²SCAN relaxation (210 atoms): 12 s on one H200.", "r²SCAN relaxation, 2 runs (210 atoms): 159 to 577 s each on 16 vCPUs (AMD EPYC, Intel Xeon).", "r²SCAN single point, with a search for lower electronic states, in the DFT code, in which at least one calculation stopped for want of memory (210 atoms): 977 s on 16 vCPUs (AMD EPYC).", "r²SCAN single point, with a search for lower electronic states, in the DFT code (210 atoms): 56 s on one H200.", "r²SCAN single point, with a search for lower electronic states, in the DFT code (210 atoms): 2,476 s on 16 vCPUs (Intel Xeon).", "PBEsol single point, with a search for lower electronic states, in the DFT code (210 atoms): 25 s on one H100.", "PBEsol single point, with a search for lower electronic states, in the DFT code (210 atoms): 24 s on one H200.", "RPBE single point, with a search for lower electronic states, in the DFT code (210 atoms): 26 s on one H100.", "RPBE single point, with a search for lower electronic states, in the DFT code (210 atoms): 28 s on one H200."]}